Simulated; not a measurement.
{"formula": "ZrZn8", "space_group": "I4/mmm", "property": "optical response and colour of a metal", "method": {"name": "r²SCAN", "program": "dft", "known_error": "In our tests on 21 metals, its reflectance near 633 nm missed the measured one by 4 percentage points in the median, but by 19 to 28 in copper, TiN and AuAl₂, and in an earlier test by 38 in VN."}, "notes": ["The spectrum is that of independent particles, without local fields or spin–orbit coupling. The free electrons' damping isn't calculated, but taken as 0.1 eV. The transitions between bands are smeared by 0.1 eV, and their lifetimes, which would smooth peaks and dips, are left out.", "A reflectance is a flat surface's at normal incidence, and the colour is that of its mirror reflection in daylight. They and ε are means over polarisations. The film is free-standing and has that mean ε, and the sunlight is AM1.5G. The sphere is far smaller than the wavelength, and a value for a range is a mean over photon energy. The dip is the lowest clear local minimum from 390 to 750 nm, and its place is only rough.", "The lowest plasmon is taken as the first energy at which ε₁ rises through zero with an ε₂ under 2, or under 5 if that zero is sharp. The strongest peak of energy loss can lie far higher. Over 8 eV ε₁ often grazes zero, so the plasmon can be many eV wide, and another zero could have counted. Its energy hasn't been tested against measurement."], "structure": {"cell": {"a": 8.294, "c": 3.957}, "sites": [["Zr", "2a", 0, 0, 0], ["Zn", "8h", 0.3217, 0.3217, 0], ["Zn", "8i", 0.3416, 0, 0]], "relaxed_in": "r²SCAN", "starting_structure": "a calculated one from the Alexandria database"}, "values": {"unscreened_plasma_energy_of_free_electrons_eV": 5.18, "least_unscreened_plasma_energy_over_polarisations_eV": 4.89, "polarisation_of_plasmon_and_onset": "along c", "lowest_plasmon_eV": 13.41, "interband_onset_eV": null, "reflectance_percent": {"450 nm": 62, "550 nm": 61, "633 nm": 62, "650 nm": 63}, "permittivity_at_633_nm": {"ε1": -4.3, "ε2": 30}, "dip_in_reflectance": {"wavelength_nm": 470, "reflectance_percent": 61}, "interband_ε2": {"0.5 eV": 54, "0.75 eV": 35, "1 eV": 37, "1.25 eV": 47, "1.5 eV": 37, "2 eV": 29, "3 eV": 22, "5 eV": 6.3}, "plasmonic_quality_−ε1/ε2_at_633_nm": 0.14, "colour_CIELAB": {"L*": 83, "a*": 0, "b*": 0, "C*": 0}, "sunlight_absorbed_by_an_opaque_piece_percent": 35, "daylight_through_a_10_nm_film_percent": 15, "width_of_hyperbolic_range_eV": 0.0, "absorption_of_a_small_sphere_in_water_um2_per_um3": {"400 to 700 nm": 10, "700 to 1350 nm": 3.8}, "mean_interband_ε2_from_800_to_2500_nm": 41}, "ground_state": {"method": "r²SCAN", "program": "dft", "energy_above_hull_meV_per_atom": 86, "magnetic_order": "none"}, "notes_on_the_results": {"notes": ["The free electrons' plasma energy is 5.18 eV (4.9 across c and 5.7 along c). The plasmon is given for light polarised along c, where the crystal conducts best. That polarisation's ε₁ first rises through zero at 2.08 eV, but with an ε₂ of 23 that is too damped to count as a plasmon. The lowest zero that is sharp, or has little loss, is the plasmon at 13.41 eV.", "Up to 8 eV, the mean ε₂ of the transitions between bands has a local peak of 49 at 1.2 eV. For light polarised along c, the ε₂ of the transitions between bands is already over 1 at 0.3 eV, the lowest energy that is looked at, so no onset is given. A clear window, in which it stays under 1 just above the plasmon, is looked for only where the plasmon lies under 5 eV.", "At 633 nm, depending on the polarisation, it reflects 65% across c and 57% along c, a contrast of 8 points.", "The absorption of a small sphere of it in water has no strong, clear peak between 0.5 and 5 eV, but rises to 52 μm² per μm³ by 5 eV. The sphere's plasmon needs ε₁ near −3.5 and a small ε₂.", "From 0.83 eV to 1.30 eV, ε₁ is negative for one polarisation and positive for another, and that is the widest of several such stretches. But to count as hyperbolic it has to be larger in size than ε₂ in both, and no such range is 0.05 eV wide. Within that stretch it comes nearest at 1.03 eV, where ε is 19 + 47i across c and −13 + 32i along c."]}, "run_times": {"this_property": ["r²SCAN single point with independent-particle optics (9 atoms, 648 k-points, 103 bands, k·p interpolation between the k-points): 2.0 min on 4 vCPUs (Intel Xeon)."]}}